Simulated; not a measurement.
{"material": "amorphous Al₀.₅Mg₀.₅O₀.₉₁N₀.₂₃ on monolayer WS₂", "family": "amorphous insulators on monolayer channels", "design": {"channel": "WS2", "host": "Mg", "guest": "Al", "share": 0.5, "nitrogen": 0.2}, "what": "one periodic stack of amorphous Al₀.₅Mg₀.₅O₀.₉₁N₀.₂₃ and monolayer WS₂, with two interfaces", "formula": "Al34Mg34W12H8N16O65S24", "method": "A stack is periodic, with one perfect trigonal prismatic sheet of 12 formula units between the two faces of a film of the insulator. The film was melted and quenched alone by the learned potential PET-MAD, with every mass set to 25 u, and four hydrogens on each face, which extra anions balance (two H₂O in an oxide). Restraints kept it within 21 Å, the anions apart, and each hydrogen on an anion near its face. That potential, with D3's dispersion, laid the sheet on the film and set the stack's height. Then r²SCAN+rVV10 relaxed its atoms for up to about eight steps at Γ, and r²SCAN at one other k-point lined up the sheet and the film's middle by the potentials at their atoms. The insulator's edges are medians over 6 cells of the glass alone, which PET-MAD quenched and r²SCAN relaxed. They are from PBE0 with 1/ε∞ of exact exchange, in one snapshot of PET-MAD's zero-point and 300 K vibrations. The sheet is cut from the 2H crystal, as r²SCAN+rVV10 relaxes that. Its edges are the free sheet's in HSE06, each moved as spin–orbit coupling moves r²SCAN's. The code is our DFT code, but for the crystal, the spin–orbit shifts and the glass's ε∞, which are VASP's.", "check_against_measurements": {"summary": "This method failed its check, against 20 barriers for holes by photoemission on MoS₂ and WS₂ of one or more layers. A change of insulator was 1.31 eV off (root mean square), where 0.5 was allowed and predicting no change gives 1.28. The values were 1.0 eV off, and the worst, one each of TiO₂ and ZnO, 2.5 eV. Three changes of channel on silica were 0.95 eV off, against 0.57. Six conduction edges by internal photoemission were from 0.4 eV too low to 1.4 eV too high. These figures are from before hydrogen was tethered to the anions in the melt. The channel's gap, which the barrier for electrons subtracts, is unchecked, as are the density, the permittivity and the bonds.", "properties": {}}, "caveats": ["The barriers rest on the dipoles of the film's faces, which the potential and the assumed amount of hydrogen set, and the standard errors leave that out. The potential feels no long-range field, and nothing keeps a film unpolarised. So a stack's barriers are for the film's middle, between faces whose own can differ by 2 eV. An insulator that is grown on a sheet may meet it quite differently, and its screening of the sheet's gap isn't included.", "A stack has a gap if r²SCAN gives it over 0.3 eV at its one k-point. The others are averaged in, and the mean is unsound if they are the majority.", "By our own rule, a cell is partly crystallised if its cations' strongest Bragg peak is over half a perfect crystal's. Glassy ones have 0.15 to 0.4 of it, and some lie between.", "The hybrid's gaps of these glasses can miss those of real films by about 2 eV either way. Silica's is 9.9 eV against a measured 8.9 (Afanas'ev and Stesmans, 2000).", "The quick quench leaves defects in some films, such as molecules of water, or silicon with under four anions."], "against_photoemission": "This very pair wasn't compared. In the check's Al₂O₃ on monolayer WS₂, the barrier for holes is 0.32 eV above one group's measured value. Nitrogen moves the valence edge, and this design may miss by another amount.", "this_stack": {"electron_barrier_ev": 1.69, "hole_barrier_ev": 1.243, "r2scan_gap_at_one_k_point_ev": 1.448}, "mean_of_all_stacks": {"electron_barrier_ev": 2.259, "hole_barrier_ev": 0.674, "percent_with_a_gap": 93.75}, "partly_crystallised": false, "strongest_bragg_peak_of_the_cations": 0.251, "closest_pair_across_without_hydrogen": {"atoms": "S–O", "angstrom": 2.83}, "hydrogens_on_no_anion": 0, "oxygens_with_two_or_more_hydrogens": 1, "quench_ps": 14.7, "structure_from_learned_potential": {"lattice_angstrom": [[10.97, 0.0, 0.0], [-5.485, 9.5, 0.0], [0.0, 0.0, 26.1]], "sites_fractional": [["W", 0.1521, 0.623, 0.0505], ["S", 0.819, 0.2906, 0.9915], ["S", 0.8177, 0.2892, 0.1102], ["W", 0.3184, 0.9553, 0.0498], ["S", 0.9852, 0.6228, 0.991], ["S", 0.9857, 0.6222, 0.1109], ["W", 0.1516, 0.123, 0.0504], ["S", 0.8201, 0.7896, 0.9915], ["S", 0.819, 0.7895, 0.1112], ["W", 0.3184, 0.4563, 0.0504], ["S", 0.9845, 0.1225, 0.991], ["S", 0.9856, 0.1232, 0.1107], ["W", 0.4838, 0.788, 0.0512], ["S", 0.1511, 0.4559, 0.9905], ["S", 0.1517, 0.4566, 0.1104], ["W", 0.4848, 0.2894, 0.0501], ["S", 0.149, 0.9541, 0.9907], ["S", 0.1527, 0.9567, 0.1103], ["W", 0.6518, 0.6233, 0.0508], ["S", 0.3184, 0.2896, 0.9903], ["S", 0.3185, 0.2898, 0.1099], ["W", 0.819, 0.9558, 0.0513], ["S", 0.4856, 0.623, 0.9909], ["S", 0.4848, 0.6223, 0.1108], ["W", 0.6513, 0.1219, 0.0506], ["S", 0.3189, 0.7889, 0.9902], ["S", 0.3175, 0.7902, 0.1104], ["W", 0.8192, 0.4572, 0.0509], ["S", 0.4864, 0.1237, 0.9904], ["S", 0.4848, 0.122, 0.1094], ["W", 0.985, 0.7881, 0.0517], ["S", 0.6523, 0.4568, 0.9908], ["S", 0.6524, 0.4572, 0.1098], ["W", 0.9857, 0.2897, 0.0509], ["S", 0.6505, 0.9531, 0.992], ["S", 0.6516, 0.9564, 0.1108], ["Al", 0.2503, 0.1532, 0.4206], ["O", 0.2359, 0.7477, 0.8096], ["O", 0.3276, 0.431, 0.5656], ["N", 0.1308, 0.1043, 0.364], ["O", 0.2423, 0.2588, 0.6535], ["O", 0.7783, 0.8691, 0.6247], ["Al", 0.1685, 0.306, 0.598], ["Mg", 0.0389, 0.0198, 0.8026], ["Al", 0.3993, 0.7609, 0.7885], ["Mg", 0.1768, 0.268, 0.3108], ["N", 0.5178, 0.101, 0.5355], ["Al", 0.5731, 0.3745, 0.4214], ["O", 0.1568, 0.046, 0.8676], ["O", 0.1709, 0.4065, 0.7149], ["Mg", 0.3376, 0.3697, 0.4921], ["Mg", 0.378, 0.5253, 0.7061], ["O", 0.4125, 0.006, 0.871], ["Al", 0.4805, 0.4073, 0.8069], ["O", 0.127, 0.8414, 0.3966], ["Mg", 0.3287, 0.1804, 0.7391], ["O", 0.9978, 0.3741, 0.505], ["O", 0.22, 0.6381, 0.5201], ["Mg", 0.6077, 0.0397, 0.8561], ["O", 0.2237, 0.9916, 0.779], ["O", 0.6309, 0.0351, 0.3723], ["Mg", 0.8526, 0.8291, 0.7118], ["N", 0.5933, 0.9742, 0.6427], ["N", 0.1665, 0.9183, 0.2922], ["O", 0.9002, 0.8882, 0.4064], ["O", 0.2842, 0.8138, 0.5986], ["Al", 0.5465, 0.0221, 0.3119], ["O", 0.0109, 0.0159, 0.6922], ["Mg", 0.9716, 0.8104, 0.4626], ["O", 0.5978, 0.5022, 0.3715], ["N", 0.4843, 0.1433, 0.3047], ["O", 0.386, 0.8545, 0.7318], ["O", 0.9295, 0.654, 0.2191], ["Al", 0.7706, 0.9079, 0.4437], ["O", 0.4227, 0.8386, 0.3294], ["O", 0.784, 0.1024, 0.8945], ["O", 0.3891, 0.3156, 0.4093], ["N", 0.6862, 0.2873, 0.4221], ["O", 0.9577, 0.691, 0.8705], ["O", 0.1114, 0.7821, 0.7051], ["O", 0.0521, 0.4089, 0.814], ["Mg", 0.8754, 0.7007, 0.6067], ["O", 0.2848, 0.1419, 0.5662], ["Al", 0.013, 0.7547, 0.2717], ["Al", 0.4898, 0.006, 0.6906], ["Al", 0.1467, 0.5057, 0.4711], ["Al", 0.7126, 0.5374, 0.508], ["Al", 0.0061, 0.0959, 0.4135], ["Al", 0.308, 0.0954, 0.2916], ["Mg", 0.0605, 0.6027, 0.8367], ["Mg", 0.733, 0.8623, 0.8125], ["Mg", 0.2237, 0.7888, 0.3332], ["O", 0.5437, 0.4295, 0.4846], ["O", 0.824, 0.6146, 0.4536], ["O", 0.702, 0.6265, 0.5622], ["Al", 0.2059, 0.4097, 0.7865], ["O", 0.4961, 0.2745, 0.2044], ["O", 0.8819, 0.8163, 0.785], ["Mg", 0.8992, 0.2207, 0.839], ["O", 0.7743, 0.2917, 0.6075], ["O", 0.6206, 0.0927, 0.7407], ["Al", 0.8802, 0.4991, 0.2543], ["Al", 0.9633, 0.9974, 0.6265], ["O", 0.7448, 0.251, 0.8184], ["Al", 0.154, 0.7414, 0.55], ["O", 0.5978, 0.785, 0.4231], ["O", 0.9068, 0.762, 0.3224], ["Mg", 0.5386, 0.3594, 0.3129], ["O", 0.9911, 0.6286, 0.5777], ["Mg", 0.1967, 0.8979, 0.6441], ["Al", 0.0328, 0.3899, 0.6753], ["O", 0.4509, 0.4141, 0.7386], ["Al", 0.8631, 0.216, 0.2758], ["Mg", 0.066, 0.4661, 0.352], ["Al", 0.8454, 0.6614, 0.8185], ["N", 0.9984, 0.1423, 0.5817], ["Al", 0.6178, 0.8274, 0.6596], ["O", 0.553, 0.859, 0.8236], ["O", 0.8656, 0.3405, 0.2332], ["O", 0.3281, 0.4004, 0.8391], ["N", 0.9137, 0.2032, 0.6937], ["Al", 0.0856, 0.1996, 0.707], ["O", 0.0533, 0.5267, 0.4213], ["O", 0.8445, 0.8855, 0.5022], ["O", 0.8973, 0.2737, 0.3409], ["O", 0.2296, 0.4429, 0.3445], ["Mg", 0.7015, 0.8031, 0.5541], ["Mg", 0.9656, 0.1842, 0.5039], ["Mg", 0.6395, 0.2425, 0.2457], ["O", 0.1611, 0.2157, 0.7689], ["O", 0.8456, 0.8911, 0.8768], ["Mg", 0.4242, 0.7186, 0.481], ["O", 0.3489, 0.0826, 0.4507], ["Al", 0.7713, 0.0633, 0.735], ["O", 0.3121, 0.5166, 0.4558], ["O", 0.5107, 0.7693, 0.5487], ["Al", 0.9515, 0.6322, 0.7122], ["Mg", 0.8671, 0.4422, 0.4569], ["N", 0.372, 0.0809, 0.6752], ["Mg", 0.9454, 0.436, 0.5674], ["Al", 0.252, 0.885, 0.4449], ["O", 0.6882, 0.3592, 0.7315], ["Mg", 0.0828, 0.0251, 0.5372], ["Mg", 0.3227, 0.6206, 0.5844], ["N", 0.8034, 0.6314, 0.6804], ["O", 0.8612, 0.0659, 0.7924], ["O", 0.7128, 0.4291, 0.2789], ["Mg", 0.0066, 0.875, 0.901], ["N", 0.8494, 0.1031, 0.4357], ["O", 0.1149, 0.4349, 0.6147], ["Mg", 0.5209, 0.5108, 0.5985], ["Mg", 0.8769, 0.3864, 0.7634], ["O", 0.3334, 0.2639, 0.2775], ["Al", 0.5065, 0.8614, 0.3903], ["Al", 0.2294, 0.8466, 0.756], ["Mg", 0.5432, 0.0935, 0.4555], ["Mg", 0.3871, 0.4877, 0.3878], ["Al", 0.3372, 0.0562, 0.5221], ["Al", 0.3118, 0.072, 0.8385], ["O", 0.658, 0.553, 0.8097], ["O", 0.6855, 0.0862, 0.2674], ["Al", 0.608, 0.227, 0.7774], ["O", 0.0076, 0.1885, 0.2638], ["Mg", 0.7969, 0.1321, 0.6257], ["Al", 0.3684, 0.2007, 0.6276], ["Al", 0.6357, 0.2711, 0.5642], ["Al", 0.7773, 0.1949, 0.3925], ["N", 0.4582, 0.2293, 0.808], ["Mg", 0.7804, 0.6655, 0.3778], ["O", 0.4866, 0.6427, 0.648], ["O", 0.7626, 0.4141, 0.5266], ["N", 0.0573, 0.6063, 0.2978], ["Mg", 0.655, 0.5178, 0.7325], ["O", 0.5478, 0.3396, 0.6106], ["N", 0.1323, 0.1598, 0.4707], ["N", 0.1626, 0.8801, 0.5067], ["N", 0.4031, 0.8662, 0.4422], ["Al", 0.0529, 0.9141, 0.3501], ["O", 0.3533, 0.588, 0.7742], ["O", 0.037, 0.8988, 0.6031], ["Mg", 0.4852, 0.9279, 0.5765], ["Mg", 0.7398, 0.4008, 0.66], ["O", 0.9262, 0.5842, 0.7792], ["O", 0.9482, 0.4787, 0.692], ["O", 0.6966, 0.8727, 0.7226], ["H", 0.1208, 0.5996, 0.2701], ["H", 0.4258, 0.2801, 0.2285], ["H", 0.5339, 0.3559, 0.1822], ["H", 0.0237, 0.1766, 0.2284], ["H", 0.826, 0.9548, 0.8963], ["H", 0.3586, 0.9152, 0.8877], ["H", 0.2821, 0.3171, 0.8605], ["H", 0.7888, 0.1423, 0.9277]]}, "structure_after_r2scan": {"lattice_angstrom": [[10.97, 0.0, 0.0], [-5.485, 9.5, 0.0], [0.0, 0.0, 26.1]], "sites_fractional": [["W", 0.1874, 0.5833, 0.0552], ["S", 0.8556, 0.2527, 0.9968], ["S", 0.855, 0.25, 0.1156], ["W", 0.3545, 0.9167, 0.0547], ["S", 0.0215, 0.5834, 0.995], ["S", 0.0218, 0.584, 0.1162], ["W", 0.1868, 0.083, 0.054], ["S", 0.8557, 0.7508, 0.9952], ["S", 0.8542, 0.7497, 0.1154], ["W", 0.3542, 0.4162, 0.0544], ["S", 0.0192, 0.0827, 0.9944], ["S", 0.0216, 0.083, 0.1151], ["W", 0.5208, 0.7494, 0.0554], ["S", 0.187, 0.4166, 0.9947], ["S", 0.1885, 0.4167, 0.1152], ["W", 0.521, 0.2502, 0.0546], ["S", 0.1861, 0.915, 0.9944], ["S", 0.1879, 0.9174, 0.1149], ["W", 0.6881, 0.5835, 0.0549], ["S", 0.3545, 0.2499, 0.9939], ["S", 0.3523, 0.2484, 0.1138], ["W", 0.8539, 0.9163, 0.0553], ["S", 0.5214, 0.5838, 0.9947], ["S", 0.5206, 0.5818, 0.1152], ["W", 0.6875, 0.0828, 0.0556], ["S", 0.3545, 0.7495, 0.9949], ["S", 0.3541, 0.7506, 0.1152], ["W", 0.8558, 0.4186, 0.0556], ["S", 0.5225, 0.0837, 0.9949], ["S", 0.5204, 0.0837, 0.1152], ["W", 0.0209, 0.7491, 0.0555], ["S", 0.6889, 0.4174, 0.9947], ["S", 0.6886, 0.417, 0.1146], ["W", 0.0219, 0.25, 0.0553], ["S", 0.6865, 0.9154, 0.9956], ["S", 0.6873, 0.9159, 0.1158], ["Al", 0.2508, 0.1689, 0.4157], ["O", 0.2276, 0.7586, 0.8098], ["O", 0.3192, 0.444, 0.5669], ["N", 0.1211, 0.1142, 0.3621], ["O", 0.2321, 0.268, 0.6534], ["O", 0.7696, 0.8784, 0.6239], ["Al", 0.159, 0.3173, 0.5983], ["Mg", 0.0328, 0.0287, 0.7988], ["Al", 0.3895, 0.7681, 0.787], ["Mg", 0.1732, 0.2737, 0.3079], ["N", 0.5091, 0.1119, 0.5355], ["Al", 0.5733, 0.3876, 0.4169], ["O", 0.1415, 0.052, 0.8666], ["O", 0.1587, 0.4147, 0.7146], ["Mg", 0.3242, 0.379, 0.4956], ["Mg", 0.366, 0.5327, 0.7052], ["O", 0.3918, 0.0019, 0.8674], ["Al", 0.4693, 0.417, 0.8068], ["O", 0.1252, 0.8558, 0.3944], ["Mg", 0.32, 0.1911, 0.738], ["O", 0.9927, 0.3872, 0.5042], ["O", 0.2144, 0.6502, 0.5175], ["Mg", 0.5911, 0.0446, 0.855], ["O", 0.2118, 0.0001, 0.7782], ["O", 0.6313, 0.0436, 0.3668], ["Mg", 0.8418, 0.8366, 0.7113], ["N", 0.5848, 0.9848, 0.6427], ["N", 0.1576, 0.9251, 0.2887], ["O", 0.895, 0.8995, 0.4074], ["O", 0.2742, 0.8184, 0.5976], ["Al", 0.5428, 0.0223, 0.3066], ["O", 0.0008, 0.0247, 0.692], ["Mg", 0.9669, 0.8177, 0.4612], ["O", 0.5957, 0.526, 0.3726], ["N", 0.4764, 0.1394, 0.2973], ["O", 0.3751, 0.8619, 0.7311], ["O", 0.914, 0.6563, 0.2192], ["Al", 0.7688, 0.9237, 0.444], ["O", 0.4174, 0.8428, 0.3281], ["O", 0.7633, 0.1, 0.8949], ["O", 0.3991, 0.3063, 0.3886], ["N", 0.6823, 0.298, 0.4187], ["O", 0.9474, 0.6962, 0.8705], ["O", 0.1021, 0.7895, 0.7044], ["O", 0.04, 0.4157, 0.8141], ["Mg", 0.8656, 0.7088, 0.6046], ["O", 0.2766, 0.1543, 0.5654], ["Al", 0.0022, 0.7616, 0.2706], ["Al", 0.4808, 0.0158, 0.6906], ["Al", 0.142, 0.5161, 0.4691], ["Al", 0.6959, 0.5411, 0.5055], ["Al", 0.0035, 0.1109, 0.412], ["Al", 0.3034, 0.0972, 0.2832], ["Mg", 0.0506, 0.6103, 0.8356], ["Mg", 0.7222, 0.8688, 0.8144], ["Mg", 0.2188, 0.7999, 0.3313], ["O", 0.5268, 0.4319, 0.4789], ["O", 0.8147, 0.6235, 0.4537], ["O", 0.6883, 0.6338, 0.5594], ["Al", 0.1939, 0.4173, 0.786], ["O", 0.5156, 0.3269, 0.2043], ["O", 0.8729, 0.8251, 0.7857], ["Mg", 0.8853, 0.2255, 0.8404], ["O", 0.7659, 0.3023, 0.6072], ["O", 0.6086, 0.0995, 0.7422], ["Al", 0.8682, 0.5051, 0.2567], ["Al", 0.9553, 0.0066, 0.6256], ["O", 0.7335, 0.2594, 0.8193], ["Al", 0.1466, 0.7517, 0.5477], ["O", 0.5957, 0.8013, 0.4241], ["O", 0.9005, 0.7759, 0.3213], ["Mg", 0.5203, 0.3527, 0.3163], ["O", 0.9821, 0.6391, 0.5743], ["Mg", 0.1878, 0.9049, 0.6429], ["Al", 0.0207, 0.3978, 0.675], ["O", 0.4408, 0.4233, 0.7383], ["Al", 0.858, 0.2228, 0.2726], ["Mg", 0.0639, 0.4741, 0.35], ["Al", 0.8345, 0.6679, 0.8185], ["N", 0.991, 0.1529, 0.5811], ["Al", 0.6093, 0.8377, 0.659], ["O", 0.5412, 0.8647, 0.823], ["O", 0.8547, 0.3497, 0.2323], ["O", 0.316, 0.4093, 0.8387], ["N", 0.9019, 0.2111, 0.6942], ["Al", 0.0747, 0.2086, 0.7066], ["O", 0.0482, 0.5349, 0.4193], ["O", 0.844, 0.9044, 0.5031], ["O", 0.8923, 0.2827, 0.3375], ["O", 0.2257, 0.4464, 0.3436], ["Mg", 0.6944, 0.8151, 0.5528], ["Mg", 0.9607, 0.1976, 0.5027], ["Mg", 0.6338, 0.2501, 0.2439], ["O", 0.1515, 0.2251, 0.7682], ["O", 0.8188, 0.8797, 0.8816], ["Mg", 0.4197, 0.7324, 0.4793], ["O", 0.3438, 0.098, 0.4506], ["Al", 0.7598, 0.0701, 0.7356], ["O", 0.3081, 0.5251, 0.4546], ["O", 0.5032, 0.7804, 0.5481], ["Al", 0.9416, 0.6404, 0.7114], ["Mg", 0.8613, 0.4524, 0.4551], ["N", 0.3623, 0.0894, 0.6746], ["Mg", 0.9363, 0.4459, 0.5664], ["Al", 0.2498, 0.9016, 0.443], ["O", 0.6769, 0.3669, 0.7319], ["Mg", 0.0733, 0.0344, 0.5355], ["Mg", 0.3133, 0.6345, 0.5834], ["N", 0.7934, 0.6394, 0.6793], ["O", 0.85, 0.072, 0.7933], ["O", 0.6991, 0.4342, 0.2807], ["Mg", 0.9925, 0.8797, 0.898], ["N", 0.8462, 0.1174, 0.4345], ["O", 0.1023, 0.4435, 0.6145], ["Mg", 0.5134, 0.5238, 0.5996], ["Mg", 0.8659, 0.3936, 0.7634], ["O", 0.3259, 0.2652, 0.2723], ["Al", 0.5044, 0.8756, 0.3889], ["Al", 0.2199, 0.8561, 0.7551], ["Mg", 0.5387, 0.1095, 0.4553], ["Mg", 0.3869, 0.4925, 0.3857], ["Al", 0.33, 0.0702, 0.5209], ["Al", 0.2989, 0.0808, 0.8378], ["O", 0.6474, 0.5621, 0.8095], ["O", 0.6834, 0.0888, 0.2625], ["Al", 0.5966, 0.2359, 0.7782], ["O", 0.0037, 0.1977, 0.2607], ["Mg", 0.7879, 0.1415, 0.6254], ["Al", 0.3579, 0.21, 0.6272], ["Al", 0.6259, 0.2806, 0.5646], ["Al", 0.7723, 0.2042, 0.3893], ["N", 0.4461, 0.239, 0.8085], ["Mg", 0.7736, 0.6903, 0.3772], ["O", 0.4791, 0.6531, 0.6484], ["O", 0.7482, 0.4209, 0.5255], ["N", 0.0473, 0.6141, 0.2973], ["Mg", 0.6448, 0.5266, 0.7321], ["O", 0.538, 0.3502, 0.6109], ["N", 0.1371, 0.1836, 0.4677], ["N", 0.1577, 0.8931, 0.5053], ["N", 0.402, 0.884, 0.4407], ["Al", 0.0502, 0.9272, 0.3475], ["O", 0.3409, 0.595, 0.7735], ["O", 0.0285, 0.9077, 0.6024], ["Mg", 0.4765, 0.9385, 0.5762], ["Mg", 0.7292, 0.4086, 0.6602], ["O", 0.9159, 0.5929, 0.7786], ["O", 0.9367, 0.4863, 0.692], ["O", 0.6868, 0.8807, 0.7222], ["H", 0.1083, 0.608, 0.2685], ["H", 0.4292, 0.3028, 0.2278], ["H", 0.5822, 0.4244, 0.2134], ["H", 0.0128, 0.1615, 0.2283], ["H", 0.7969, 0.9425, 0.9005], ["H", 0.3335, 0.9001, 0.8648], ["H", 0.269, 0.3252, 0.8596], ["H", 0.7706, 0.1413, 0.9281]]}, "definitions": "The barrier for holes is the channel's valence edge less the insulator's, and that for electrons is the insulator's conduction edge less the channel's. By our own rule, the glass's valence edge passes over one filled level for every 20 anions, which in oxides usually puts it 0.2 to 0.7 eV under the highest, and with nitrogen can put it further. Its conduction edge passes over up to as many empty levels that are spread over fewer than ten atoms.", "run_times": ["r²SCAN and HSE06 on the channel in our DFT code, 2 runs (3 to 12 atoms): 22 to 28 s each on 16 vCPUs (AMD EPYC, Intel Xeon).", "melt, quench and vibrations of the glass with PET-MAD, 6 runs (128 atoms): 2,380 to 2,779 s each on 4 vCPUs (AMD EPYC).", "r²SCAN relaxation of the glass in our DFT code, 6 runs (128 atoms): 133 to 356 s each on 16 vCPUs (AMD EPYC).", "levels of the glass in our DFT code, once with HSE06 and twice with dielectric-dependent PBE0, 6 runs (128 atoms): 205 to 365 s each on 16 vCPUs (AMD EPYC, Intel Xeon).", "melt and quench of the film with PET-MAD, 16 runs (157 atoms): 1,321 to 4,149 s each on 4 vCPUs (AMD EPYC, Intel Xeon).", "relaxation of the sheet on the film with PET-MAD and D3, 16 runs (193 atoms): 454 to 934 s each on 4 vCPUs (AMD EPYC, Intel Xeon).", "r²SCAN+rVV10 relaxation of the stack in our DFT code, 16 runs (193 atoms): 60 to 250 s each on 16 vCPUs (AMD EPYC, Intel Xeon)."]}